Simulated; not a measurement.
{"material": "amorphous Al₆₅Si₃₅ oxynitride with 48% N", "nominal_atomic_percent": {"Al": 27.65, "N": 27.58, "O": 29.88, "Si": 14.89}, "how_its_cells_were_made": "The learned potential PET-MAD-S 1.6 cooled 6 melts of about 101 atoms (starting temperature 3800 to 4200 K) at 83 to 91 K/ps, with its pressure corrected to DFT's, to 45% of their starting temperature, and then to 300 K in a few ps. VASP, in r²SCAN+rVV10 without spin, then relaxed each glass's atoms and volume at 0 K. Springs kept the hot anions from pairing. So fast a quench leaves more disorder than a real glass has, and the composition may really crystallise or unmix.", "cell": "Number 5 of 6. One cell's values scatter about the glass's.", "atoms_in_the_cell": {"Al": 28, "N": 28, "O": 30, "Si": 15}, "structure": {"method": "A learned potential's quench, last relaxed in r²SCAN+rVV10 by our DFT code.", "cubic_cell_side_angstrom": 10.418, "positions_angstrom": {"Al": [[0.2, 5.7, 2.23], [1.65, 5.62, 10.21], [8.55, 1.83, 6.15], [7.62, 9.68, 4.91], [4.11, 4.87, 2.93], [5.97, 0.39, 10.36], [5.25, 2.38, 6.91], [5.53, 0.47, 2.65], [3.5, 2.35, 4.17], [8.12, 7.49, 7.09], [5.37, 6.82, 0.63], [10.22, 3.98, 7.94], [7.76, 2.0, 1.25], [2.88, 0.25, 0.31], [7.79, 8.82, 1.87], [0.5, 8.38, 1.7], [1.23, 6.67, 7.89], [10.37, 1.79, 9.41], [9.07, 10.19, 10.25], [5.18, 6.5, 6.36], [5.17, 9.09, 5.66], [3.03, 7.84, 1.11], [4.05, 8.48, 8.73], [8.63, 4.16, 3.56], [7.51, 4.47, 6.36], [6.71, 6.86, 3.4], [1.96, 2.99, 1.65], [0.32, 0.47, 5.44]], "N": [[4.03, 5.12, 6.95], [9.41, 7.08, 5.7], [9.06, 2.49, 8.16], [1.49, 0.3, 6.88], [7.67, 3.32, 4.94], [7.06, 10.4, 1.43], [0.2, 5.47, 9.02], [2.8, 9.88, 8.89], [1.32, 5.55, 6.44], [5.31, 5.77, 9.49], [3.19, 5.7, 4.33], [10.38, 4.68, 4.06], [2.15, 9.45, 1.64], [0.18, 7.31, 3.11], [2.1, 1.93, 0.13], [3.7, 2.03, 8.0], [6.95, 8.93, 6.55], [2.31, 3.3, 5.19], [7.97, 8.4, 3.64], [6.86, 6.07, 7.05], [6.5, 3.66, 7.77], [6.75, 2.03, 10.08], [2.76, 6.73, 8.95], [4.1, 6.61, 2.09], [5.39, 7.31, 4.66], [5.0, 2.69, 5.12], [8.98, 0.2, 5.5], [6.82, 1.28, 7.25]], "O": [[6.25, 2.1, 2.77], [4.23, 0.05, 6.34], [1.15, 10.26, 4.06], [8.5, 3.34, 2.09], [4.4, 8.19, 0.06], [8.63, 7.31, 8.81], [5.57, 9.8, 8.86], [1.36, 4.64, 1.3], [3.6, 0.71, 3.4], [3.5, 3.3, 2.54], [5.95, 10.07, 4.25], [6.73, 7.33, 1.61], [1.03, 2.41, 3.0], [9.4, 8.96, 1.03], [1.11, 2.87, 8.44], [4.52, 0.41, 0.98], [3.0, 4.29, 9.5], [9.35, 1.43, 0.41], [4.45, 7.97, 7.06], [7.94, 4.99, 9.51], [9.29, 4.67, 6.6], [1.45, 7.14, 0.77], [8.05, 9.95, 8.9], [5.84, 4.66, 3.34], [9.44, 6.1, 0.91], [0.21, 0.0, 9.3], [8.19, 5.91, 3.64], [0.63, 8.27, 7.85], [10.32, 2.31, 5.44], [3.23, 8.61, 3.97]], "Si": [[2.76, 4.87, 5.76], [10.28, 5.61, 5.61], [6.87, 10.07, 7.81], [6.61, 5.18, 8.58], [3.11, 0.53, 7.4], [3.84, 5.49, 8.61], [9.15, 6.07, 9.74], [7.36, 2.36, 8.57], [0.82, 3.17, 4.41], [2.49, 9.92, 3.29], [2.63, 2.72, 9.11], [3.89, 7.13, 3.82], [6.18, 3.14, 4.05], [9.21, 7.35, 4.04], [1.18, 9.71, 8.19]]}}, "density": {"method": "The volume that VASP's r²SCAN+rVV10 gave after the learned potential's quench.", "known_error": "It was 4% from the measured density (root mean square) in 45 oxide glasses and dense films.", "g_per_cm3": 3.01}, "thermal_conductivity": {"method": "Calculated by the harmonic theory of Allen and Feldman, in r²SCAN+rVV10 without spin, by our plane-wave PAW DFT code. That relaxed the cell's atoms again at its volume, to 0.003 eV/Å, and found its force constants by perturbation theory, at 500 eV and Γ. They were interpolated to 4×4×4 wavevectors, with the long-ranged forces of the Born charges. A mode's diffusivity sums its couplings to the others by the heat flux, and we gave that sum's delta function a Gaussian's standard deviation of 1.6 meV, which is four spacings of the lower half of the modes. The modes have Bose–Einstein statistics, and the structure is frozen at every temperature. Anharmonicity, the long free paths of sound waves, any electrons' heat and a film's interfaces are left out.", "known_error": "It usually reads low, and it failed its check on films. For about 55 bulk oxide glasses at room temperature, it gave a median 0.8 of the measured value, and 0.65 to 1.1 for eight in ten. About a quarter of those were measured as diffusivities, which we multiplied by our own heat capacities. For 19 oxide and nitride films the median was 0.8 too, but that range was 0.5 to 1.6, and it predicted the changes between one laboratory's films no better than assuming none. In–Zn and In–Ga–Zn oxides read 0.45 to 0.75, and no oxide of Hf or Zr could be checked. Other temperatures are nearly unchecked, and the cold values can be much lower still, as Si₃N₄'s was at 100 K.", "cautions": ["Some of these results are doubtful; see the notes after them."], "at_300_k_w_per_m_k": 1.36, "along_x_y_and_z_at_300_k_w_per_m_k": [1.5, 1.29, 1.31], "by_temperature_w_per_m_k": {"100 K": 0.533, "150 K": 0.835, "200 K": 1.07, "250 K": 1.24, "300 K": 1.36, "400 K": 1.53, "500 K": 1.63, "600 K": 1.69}, "notes_on_the_results": {"cautions": ["In this cell, halving or doubling the Gaussian changes the value at 100 K by 12%."]}}, "dielectric_response": {"method": "Perturbation theory in r²SCAN+rVV10 by our DFT code, on a shifted 2×2×2 mesh, with the ions' part from the harmonic modes at Γ. One soft mode can dominate that part in a cell.", "known_error": "These weren't themselves checked against measurements. In 356 oxide cells both constants were a median 2% above those of a method in VASP, whose static constant erred by about 25% against measured oxides. That one was 1.6 to 1.8 times too high for five of nine films with much La or Zr, and only 0.4 to 0.6 of the four highest measured constants, those of Nb₂O₅, SrTa₂O₆, LaLuO₃ and a bismuth borate.", "electronic_dielectric_constant": 3.35, "static_dielectric_constant": 11.1, "mean_born_charges_e": {"Al": 2.77, "N": -2.28, "O": -1.99, "Si": 3.06}}, "run_times": ["r²SCAN+rVV10 relaxation, perturbation theory with a field and Allen–Feldman sums in our DFT code (101 atoms): 355 s on 16 vCPUs (AMD EPYC)."]}